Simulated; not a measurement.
{"formula": "Si5O(PO4)6", "space_group": "R-3", "property": "point defect", "of": {"defect": "interstitial Cu"}, "method": {"name": "r²SCAN supercell at one k-point, searched from several starting structures in PBEsol, corrected for its size, and set against HSE06's band edges", "program": "VASP 6.6.1, with our DFT code for the band edges and the permittivity, and pydefect 0.10.1 for the correction", "known_error": "Twenty-nine levels of Ti to Cu, nearly all in tetrahedral semiconductors, were 0.2 eV from measured ones on average, but both in gaps of over 3.5 eV were 0.8 too high; formation energies were 0.5 eV off for Schottky and Frenkel pairs, nearly all in halides, and a like calculation of neutral oxygen vacancies was 0.8 eV off."}, "notes": ["Charges from +3 to −1 were calculated, in a supercell of 108 atoms whose images lie 9.3 Å apart. There, at one mean-value k-point, away from Γ, VASP relaxed eleven defect structures with PBEsol, and then, with r²SCAN, the best at each charge that the defect held. A relaxation stops, often at its first step in the second functional, once it is predicted to gain under 4 meV more in the first or 8 meV in the second, and that gain is counted. One that runs out of steps may have up to 50 meV left. The size correction (after Kumagai and Oba) uses a static permittivity of 5.0 to 5.4 by axis.", "Where Cu has a partly filled d or f shell, its levels are less sure, since r²SCAN misplaces such a shell.", "The remaining notes are on the crystal's structure and ground state.", "The gap in r²SCAN is typically 20 to 30% too narrow, by our tests."], "caution": "Some of these results are doubtful; see the notes after them.", "structure": {"cell": {"a": 7.868, "c": 24.196}, "sites": [["Si", "3a", 0, 0, 0], ["Si", "6c", 0, 0, 0.1799], ["Si", "6c", 0, 0, 0.4342], ["P", "18f", 0.0191, 0.2856, 0.9075], ["O", "3b", 0, 0, 0.5], ["O", "18f", 0.0206, 0.8188, 0.4101], ["O", "18f", 0.0647, 0.2092, 0.9593], ["O", "18f", 0.0804, 0.8742, 0.7783], ["O", "18f", 0.0828, 0.87, 0.1374]], "relaxed_in": "r²SCAN", "starting_structure": "a calculated one from the Materials Project"}, "values": {"host_band_gap_eV": 7.84, "stable_charges": [2, 1, -1], "transition_levels": [{"charges": "+2/+1", "above_valence_band_eV": 0.9, "below_conduction_band_eV": 6.95}, {"charges": "+1/-1", "above_valence_band_eV": 5.22, "below_conduction_band_eV": 2.62}], "formation_energy_with_fermi_level_at_valence_band_top_eV": {"+2": -2.29, "+1": -1.4, "0": 3.93, "-1": 9.04}, "formation_energy_with_fermi_level_in_mid_gap_eV": 2.52, "growth_for_these_energies": {"favours_the_defect": "most", "chemical_potentials_from_elements_at_0_K_eV": {"Cu": 0.0}, "in_equilibrium_with": ["elemental Cu"]}, "unpaired_electrons": {"+2": 1, "+1": 0, "-1": 0}, "capture_of_a_carrier": {"charge_before": -1, "captures": "hole", "zero_phonon_line_eV": 5.11, "relaxation_energy_eV": 1.56, "mean_phonon_energy_meV": 74, "huang_rhys_factor": 21.1, "classical_barrier_to_nonradiative_capture_eV": 2.02, "emission_peak_if_radiative_eV": 3.55, "emission_width_at_300_K_eV": 0.85}}, "ground_state": {"method": "r²SCAN", "program": "our DFT code", "energy_above_hull_meV_per_atom": 0, "magnetic_order": "none"}, "notes_on_the_results": {"notes": ["Aligned by the mean electrostatic potential, HSE06's valence-band top lies 0.90 eV below r²SCAN's, and its conduction-band bottom 0.26 eV above r²SCAN's, whose gap is 6.69 eV with the supercell's settings. Unless it is said below, a deep level stays put while those edges move, so its depth changes by that edge's shift.", "The level (+1/−1) takes more than one electron at once (negative U), and there the charge 0 lies 0.11 eV higher.", "At a charge of +1, it has 3 O at 2.03 to 2.16 Å. At a charge of +2, with one unpaired electron and 61% of the atoms' spin on one Cu, it has 3 O at 1.92 to 2.09 Å. At a charge of −1, it has 1 Si at 2.25 Å and 3 O at 2.69 to 2.72 Å.", "At a charge of −1 the defect can capture a hole from the valence-band top, which frees 5.11 eV. The atoms then move, by 3.0 amu^½ Å in mass-weighted distance, and give 1.56 eV to phonons, so the emission peaks at 3.55 eV. Of that relaxation, 0.38 eV is the correction for the cell's size, mostly for the ions' polarisation beyond it. The motion and its forces are only those within the cell. By the forces that set off that motion, the phonons' mean energy is 74 meV, and so the Huang–Rhys factor is 21. That makes the band 0.80 eV wide at half its height in the cold, and 0.85 eV at 300 K. The two states' parabolas cross 2.0 eV up, which is the classical barrier to capture without light. Any error in HSE06's gap passes into these energies. This capture is at the level (0/−1), 5.11 eV above the valence-band top and 2.73 eV below the conduction-band bottom. That isn't among the levels above, since the state at a charge of 0 misses being stable by 0.11 eV where it comes nearest. In that state, with one unpaired electron and 59% of the atoms' spin on one Cu, it has 1 Si at 2.62 Å and 8 O at 2.68 to 3.17 Å. Stiff modes rule the phonons' mean energy, so the Huang–Rhys factor is a lower bound. This isn't the light of a transition within Cu's own d or f shells, which wasn't calculated. The hole is taken from its band's edge, though by this method it first traps itself in this crystal, by 0.84 eV, which would lower the zero-phonon line by as much. In our tests in GaN, this method's emission peaks were 0.15 to 0.9 eV too low.", "With the Fermi level at the valence-band top, the formation energy is −0.12 eV at a charge of +3. By these runs that charge is never stable, and in a larger cell the defect may not keep it.", "With the Fermi level less than 1.40 eV above the valence-band top its energy is below zero, so it would form until it had pushed the Fermi level back.", "The size correction reaches 1.5 eV, so the energy at a charge of +2 is less sure. The level (+2/+1) lies inside r²SCAN's own valence band, and would leave the gap if it moved with that edge to HSE06's. By this method, the last hole at a charge of +2 is bound hardly more deeply, if at all, than one that traps itself in the perfect crystal, which gains 0.84 eV with its self-interaction avoided. So it may belong or pass to the host, and that charge may not be stable. Each charge's spin was chosen at a k-point that splits degenerate levels, and in PBEsol unless another came close there, so a higher one may be the true one. Only its likeliest places were calculated, so a lower one may have been missed. Only the nearest neighbours are listed, so longer bonds may be left out. HSE06 often makes so wide a gap too narrow, by a few tenths of an eV or, in the widest, by over 2 eV, so levels may lie further from one edge or both than is given, and one just inside the true gap may be missed. The edges' error also passes into the formation energies of charged states, and of those with a shallow or localised carrier."]}, "run_times": {"this_property": ["Our DFT code, r²SCAN single point (36 atoms, 25 k-points): 10 s on 4 vCPUs (AMD EPYC).", "Our DFT code, HSE06 single point with band energies (36 atoms, 16 k-points, bands at 1 k-point): 66 s on 16 vCPUs (AMD EPYC).", "Our DFT code, r²SCAN single point with band energies (36 atoms, 4×4×4 k-mesh, bands at 4 k-points): 8 s on 16 vCPUs (AMD EPYC).", "Our DFT code, r²SCAN DFPT Γ-point phonons, permittivity and Born charges with their ground state (36 atoms, 25 k-points, further k-points of its own for the field's response): 82 s on 16 vCPUs (AMD EPYC).", "pydefect, finite-size charge corrections, 14 runs: 2 to 3 s each on 4 vCPUs (AMD EPYC), summing to 40 s.", "Its runs, timed or not, include those on the perfect crystal, and any on an element, but not those behind its hull of competing phases."]}}